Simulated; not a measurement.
{"formula": "Ag2SnSe2S", "space_group": "Cmc2_1", "property": "vacancy", "of": {"defect": "S vacancy", "charge": 0}, "method": {"name": "r²SCAN+rVV10 supercell, relaxed in a fixed cell", "program": "dft", "known_error": "In 25 pure metals the vacancy's energy was 0.3 eV from the measured one on average and up to 1.1 eV off, and five vacancies other than O's in compounds with a gap were 0.2 to 1.1 eV too low; no alloy or metallic compound was checked, and of magnetic compounds only two oxides, whose O vacancies were 0.3 and 0.9 eV too high."}, "notes": ["It is in a supercell of 72 atoms that repeats every 12.5 Å.", "In the compound the chemical potential of S is at most its element's, and wherever it is lower, the vacancy costs less by as much.", "Only the neutral defect was calculated, though in a crystal with a gap a charged one may cost less.", "The values leave out spin–orbit coupling.", "The remaining notes are on the crystal's structure and ground state.", "r²SCAN+rVV10 puts Cu's and Ag's filled d levels too high, so such a compound's gap is typically 0.6 to 1.1 eV too narrow, and can close."], "structure": {"cell": {"a": 12.493, "b": 7.324, "c": 6.826}, "sites": [["Ag", "8b", 0.1465, 0.1598, 0], ["Sn", "4a", 0, 0.3315, 0.4779], ["Se", "8b", 0.1699, 0.178, 0.3801], ["S", "4a", 0, 0.3517, 0.8466]], "relaxed_in": "r²SCAN+rVV10", "starting_structure": "a calculated one from the Alexandria database"}, "values": {"formation_energy_with_its_atom_put_in_its_element_eV": 1.7, "the_same_with_no_atom_moved_eV": 2.71, "element_as": "orthorhombic S₈ (space group Fddd)", "change_of_net_moment_muB": 0.0}, "ground_state": {"method": "r²SCAN+rVV10", "program": "dft", "energy_above_hull_meV_per_atom": 39, "magnetic_order": "none"}, "notes_on_the_results": {"notes": ["Relaxing moves the nearest atoms: 2 Sn by 0.32 Å inwards on average; 2 Ag by between 1.19 Å inwards and 0.33 Å outwards. The distances that shorten by 0.4 Å or more, to under 3.6 Å, are 2 Ag–Sn from 4.18 to 2.88 Å and 1 Ag–Ag from 3.66 to 3.16 Å.", "The crystal's gap in r²SCAN+rVV10 is 0.23 eV, and the vacancy leaves no level deep in it, and no free electrons or holes. Its filled levels lie in the valence band or near it, so any electrons that it frees lie that low, which doesn't rule out a deep donor.", "A learned potential (PET-OMat) gave DFT its first guess. It also pushed the atoms around this vacancy to look for other minima, and the lowest that it reached in that way led DFT to the form that counts. Such a search can miss a still lower one. Also relaxed: the same site from its first guess, 0.03 eV higher (its largest move is Ag's 0.79 Å and its shortest new contact is Ag–Ag at 2.78 Å); the same site from the undistorted crystal, 0.16 eV higher (its largest move is Ag's 1.07 Å and its shortest new contact is Sn–Sn at 3.18 Å)."]}, "run_times": {"this_property": ["The learned potential PET-OMat, relaxations of a supercell with a vacancy (71 atoms, 1 defect position): 68 s on 16 vCPUs (AMD EPYC).", "r²SCAN+rVV10 relaxation in a fixed cell, 4 runs (8 k-points): from 86 s (71 atoms, 6 steps) to 3.3 min (71 atoms, 16 steps) on 16 vCPUs (AMD EPYC), summing to 8.9 min.", "r²SCAN+rVV10 single point, 9 runs (71 atoms): from 36 s (8 k-points) to 2.8 min (3×3×3 k-mesh) on 16 vCPUs (AMD EPYC), summing to 13 min.", "r²SCAN+rVV10 single point, 2 runs (12 atoms): 16 s (48 k-points) and 32 s (162 k-points) on 4 vCPUs (AMD EPYC).", "Together these used 6.3 vCPU-hours.", "Its runs, timed or not, include those on the perfect crystal, but not any shared ones behind its element's energy."]}}